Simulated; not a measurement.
{"formula": "GeSi", "space_group": "F-43m", "property": "a dopant's or impurity's charge states, levels and formation energy", "of": {"defect": "interstitial Ru"}, "series": ["Guests between the atoms in GeSi (F-43m)", "Ru between the atoms in different crystals"], "results": {"r²SCAN": {"method": {"name": "r²SCAN supercell at one k-point, searched from several starting structures in PBEsol, corrected for its size, and set against HSE06's band edges, with the energies of the states that are stable or nearly so from a larger supercell of 128 atoms at four k-points", "program": "VASP 6.6.1 for the supercells and the alignment of the band edges, and our DFT code for the host's permittivities, gap in HSE06 and competing phases, with our own scripts for the search, the relaxations and the size correction", "known_error": "As it's run here, against 10 measured levels of interstitials (all in Si or Ge), this method was 0.08 eV off on average, or 7% of the gap (18% at worst), where guessing mid-gap is 27% off. Any that it didn't find in the gap (2) count as at its edge. That passed our mark. As it's run here, against 33 measured levels of 4d and 5d metals on a site (21 in Si or Ge), this method was 0.18 eV off on average, or 14% of the gap (35% at worst), and mostly too high, where guessing mid-gap is 26% off. Any that it didn't find in the gap (5) count as at its edge. That passed our mark. The tests of the method as it's run here weren't blind: the calculation, and our rules for which values count, were refined after results on those cases had been seen, though nothing was fitted to them. Formation energies were checked only for 8 interstitial 3d metals in Si, and were 0.43 eV (16%) from measured ones on average, and mostly too low.", "formation_energies": "They are VASP's, all lowered by 0.09 eV, which is our DFT code's difference from it on single points at a charge of 0, each with its own elements. That is because VASP's PAW files here are lighter."}, "values": {"host_band_gap_in_HSE06_eV": 1.09, "stable_charges": [1, 0], "transition_levels": [{"charges": "+1/0", "above_valence_band_eV": 0.16, "below_conduction_band_eV": 0.94}], "formation_energy_with_fermi_level_at_valence_band_top_eV": {"+2": 3.74, "+1": 3.53, "0": 3.69, "-1": 4.79, "-2": 6.18}, "formation_energy_with_fermi_level_in_mid_gap_eV": 3.69, "growth_for_these_energies": {"favours_the_defect": "most", "chemical_potentials_from_elements_at_0_K_eV": {"Ru": -1.7}, "in_equilibrium_with": ["the phases into which the crystal would decompose, in its place", "elemental Si", "solid RuSi₂ from the Materials Project"]}, "unpaired_electrons": {"+1": 1, "0": 2}, "capture_of_a_carrier": {"check_of_the_relaxation_energy": {"method": "r²SCAN in VASP, on its own structures, corrected for each cell's size", "in_the_first_supercell_at_one_k_point_eV": 0.06, "in_128_atoms_with_four_k_points_eV": 0.02}, "charge_before": 1, "captures": "electron", "zero_phonon_line_eV": 0.94, "relaxation_energy_eV": 0.06, "mean_phonon_energy_meV": null, "huang_rhys_factor": null, "classical_barrier_to_nonradiative_capture_eV": null, "emission_peak_if_radiative_eV": 0.87, "emission_width_at_300_K_eV": 0.14}}, "bader_charges": {"method": "Bader's partition of r²SCAN's density in our DFT code, on VASP's structures and spins, in units of e. They are usually much smaller than formal charges.", "by_the_cell's_charge": {"+1": {"guest": -0.36, "nearest_neighbours": [{"element": "Ge", "count": 6, "mean_charge": -0.36, "in_the_perfect_crystal": -0.35}, {"element": "Si", "count": 4, "mean_charge": 0.38, "in_the_perfect_crystal": 0.35}]}, "0": {"guest": -0.37, "nearest_neighbours": [{"element": "Ge", "count": 6, "mean_charge": -0.37, "in_the_perfect_crystal": -0.35}, {"element": "Si", "count": 4, "mean_charge": 0.37, "in_the_perfect_crystal": 0.35}]}}}, "second_code": {"method": "Our DFT code repeated the stable states in r²SCAN as single points on VASP's structures and spins, with its own PAW files and its own energies of the elements. It then searched each for a lower electronic state, with the spin free and the atoms held. The structures, the band edges, any change in a larger supercell and any hydrogen-like estimate are taken from the first calculation, so those aren't checked.", "levels_above_valence_band": {"(+1/0)": {"VASP_eV": 0.16, "dft_eV": 0.14, "difference_as_percent_of_the_gap": -1.1}}, "formation_energy_from_the_elements_in_mid_gap": {"VASP_eV": 2.08, "dft_eV": 1.99, "difference_as_percent": -4.1}, "search_by_charge": {"+1": "It found no state more than 0.05 eV lower.", "0": "It found no state more than 0.05 eV lower."}}}, "HSE06": {"method": {"name": "HSE06 supercell at one k-point, with the atoms relaxed from where r²SCAN left them after a search in PBEsol, and corrected for its size, with r²SCAN's changes of energy in a larger supercell of 128 atoms at four k-points", "program": "Our DFT code, after the semilocal runs in VASP 6.6.1, with our own scripts for the search, the relaxations and the size correction", "known_error": "As it's run here, against 9 measured levels of interstitials (all in Si or Ge), this method was 0.13 eV off on average, or 12% of the gap (28% at worst), where guessing mid-gap is 26% off. Any that it didn't find in the gap (2) count as at its edge. That missed our pass mark, since it lacked over a fifth of the levels. It gave no value for 1 more. As it's run here, against 33 measured levels of 4d and 5d metals on a site (21 in Si or Ge), this method was 0.12 eV off on average, or 10% of the gap (32% at worst), and mostly too high, where guessing mid-gap is 26% off. Any that it didn't find in the gap (6) count as at its edge. That passed our mark. The tests of the method as it's run here weren't blind: the calculation, and our rules for which values count, were refined after results on those cases had been seen, though nothing was fitted to them."}, "values": {"host_band_gap_eV": 1.09, "stable_charges": [1, 0], "transition_levels": [{"charges": "+1/0", "above_valence_band_eV": 0.01, "below_conduction_band_eV": 1.08}]}}, "DD-RSH-CAM": {"method": {"name": "DD-RSH-CAM supercell at one k-point, with the atoms relaxed from where r²SCAN left them after a search in PBEsol, and corrected for its size, with r²SCAN's changes of energy in a larger supercell of 128 atoms at four k-points", "program": "Our DFT code, after the semilocal runs in VASP 6.6.1, with our own scripts for the search, the relaxations and the size correction", "known_error": "As it's run here, against 9 measured levels of interstitials (all in Si or Ge), this method was 0.23 eV off on average, or 20% of the gap (54% at worst), and mostly too high, where guessing mid-gap is 26% off. Any that it didn't find in the gap (2) count as at its edge. That missed our pass mark, since it lacked over a fifth of the levels. It gave no value for 1 more. As it's run here, against 31 measured levels of 4d and 5d metals on a site (21 in Si or Ge), this method was 0.17 eV off on average, or 13% of the gap (32% at worst), and mostly too high, where guessing mid-gap is 25% off. Any that it didn't find in the gap (6) count as at its edge. That passed our mark. It gave no value for 2 more. The tests of the method as it's run here weren't blind: the calculation, and our rules for which values count, were refined after results on those cases had been seen, though nothing was fitted to them."}, "values": {"host_band_gap_eV": 1.01, "stable_charges": [0], "transition_levels": []}}}, "agreement": "The functionals r²SCAN, HSE06 and DD-RSH-CAM disagree on whether this defect can turn positive (a donor level): in r²SCAN and HSE06 it is stable at a charge of +1 and 0; in DD-RSH-CAM at 0. A level counts here however deep it is, and needn't dope the crystal. The one level that can be compared is (+1/0): r²SCAN and HSE06 put it 15% and 1% of the way up their gaps, and differ by 14% of the gap. These results aren't independent: the hybrids start from r²SCAN's structures and spins, or from each other's, and try no other charge, and r²SCAN takes HSE06's band edges.", "formation_energy_from_the_elements_in_mid_gap": {"about": "The guest comes from its element at 0 K, and any atom that it replaces returns to its own, so no compound limits their chemical potentials. The Fermi level is in the middle of HSE06's gap, and each method has its own lowest charge there. The elements have r²SCAN's structures and magnetic orders in each method, but for weak moments and moves worth under 0.05 eV, and any change that r²SCAN found in a larger supercell is added in each. Unless it's noted otherwise, the r²SCAN and rev-vdW-DF2 values are VASP's, shifted by our DFT code's difference from it on single points in r²SCAN. The HSE06 value comes from the same code and supercells as its levels, with no dispersion forces. The rev-vdW-DF2 value comes from single points in VASP on r²SCAN's structures and spins, at each charge within 0.5 eV of the lowest in r²SCAN. HSE06's and rev-vdW-DF2's formation energies haven't been checked against measurements. HSE06's value rests on elemental Ru, and a hybrid is poorly suited to a metal with partly filled d bands.", "r²SCAN": {"program": "VASP, shifted towards our DFT code", "charge": 0, "energy_eV": 1.99}, "HSE06": {"program": "our DFT code", "charge": 0, "energy_eV": 1.69, "by_charge_with_fermi_level_at_valence_band_top_eV": {"+1": 1.67, "0": 1.69}}, "rev-vdW-DF2": {"program": "VASP, shifted towards our DFT code", "charge": 0, "energy_eV": 2.23}, "agreement": {"on_the_sign": "they agree", "spread_eV": 0.54, "spread_as_percent_of_the_mean_size": 27}}, "explaining_quantities": {"about": "These are for the first supercell, and the charges that came out stable, except those whose energy is only an estimate. Each functional relaxes from the last one's structure, and stops once it's predicted to gain under 8 meV more (16 in r²SCAN, after its first step), so distances may be a few hundredths of an Å off its own minimum, or still the last one's. One k-point can split bonds that should be equal, by as much as 6% for a soft centre in a narrow gap, and so a splitting of that size doesn't show a real distortion. A guest's move off its site may be false too. Orbitals are Kohn–Sham ones at the supercell's one k-point, which misses the band edges, and count from that functional's own valence-band top with no correction for the cell's charge, so they aren't transition levels. The nearest atoms needn't all be bonded.", "host_band_edges_on_r²SCAN's_structure_with_the_mean_potentials_aligned": {"r²SCAN": {"valence_band_top_eV": 0.0, "conduction_band_bottom_eV": 0.78}, "HSE06": {"valence_band_top_eV": -0.21, "conduction_band_bottom_eV": 0.89}}, "host_static_permittivity_in_r²SCAN_principal_values": [13.0, 13.0, 13.0], "r²SCAN": {"moments_and_shares": "within VASP's atomic spheres", "by_charge": {"+1": {"no_atom_moved_in_this_functional": true, "nearest_atoms_Å": {"Si": [2.42, 2.42, 2.48, 2.49], "Ge": [2.77, 2.77, 2.77, 2.78, 2.85, 2.86]}, "largest_move_of_a_host_atom_Å": 0.09, "the_cell's_moment_μB": 1, "moment_on_the_guest_μB": 0.83, "highest_filled_orbital": {"eV": -0.14, "percent_on_the_guest": 22}, "lowest_empty_orbital": {"eV": 0.21, "percent_on_the_guest": 35}}, "0": {"nearest_atoms_Å": {"Si": [2.42, 2.43, 2.46, 2.49], "Ge": [2.79, 2.79, 2.79, 2.8, 2.82, 2.84]}, "largest_move_of_a_host_atom_Å": 0.06, "the_cell's_moment_μB": 2, "moment_on_the_guest_μB": 1.23, "highest_filled_orbital": {"eV": 0.11, "percent_on_the_guest": 32}, "lowest_empty_orbital": {"eV": 0.83, "percent_on_the_guest": 60}}}}, "HSE06": {"moments_and_shares": "Hirshfeld's and Voronoi's, in our DFT code", "by_charge": {"+1": {"nearest_atoms_Å": {"Si": [2.42, 2.42, 2.49, 2.5], "Ge": [2.77, 2.77, 2.78, 2.78, 2.86, 2.88]}, "largest_move_of_a_host_atom_Å": 0.11, "the_cell's_moment_μB": 1, "moment_on_the_guest_μB": 0.77, "highest_filled_orbital": {"eV": -0.23, "percent_on_the_guest": 10}, "lowest_empty_orbital": {"eV": 0.53, "percent_on_the_guest": 28}}, "0": {"no_atom_moved_in_this_functional": true, "nearest_atoms_Å": {"Si": [2.42, 2.43, 2.46, 2.49], "Ge": [2.79, 2.79, 2.79, 2.8, 2.82, 2.84]}, "largest_move_of_a_host_atom_Å": 0.06, "the_cell's_moment_μB": 2, "moment_on_the_guest_μB": 1.25, "highest_filled_orbital": {"eV": 0.0, "percent_on_the_guest": 16}, "lowest_empty_orbital": {"eV": 1.36, "percent_on_the_guest": 27}}}}, "DD-RSH-CAM": {"moments_and_shares": "Hirshfeld's and Voronoi's, in our DFT code", "by_charge": {"0": {"no_atom_moved_in_this_functional": true, "nearest_atoms_Å": {"Si": [2.42, 2.43, 2.46, 2.49], "Ge": [2.79, 2.79, 2.79, 2.8, 2.82, 2.84]}, "largest_move_of_a_host_atom_Å": 0.06, "the_cell's_moment_μB": 2, "moment_on_the_guest_μB": 1.36, "highest_filled_orbital": {"eV": -0.05, "percent_on_the_guest": 9}, "lowest_empty_orbital": {"eV": 1.36, "percent_on_the_guest": 15}}}}}, "structure": {"host": {"relaxed_in": "r²SCAN", "relaxed_by": "our DFT code", "cell": {"a": 5.547}, "sites": [["Ge", "4a", 0, 0, 0], ["Si", "4c", 0.25, 0.25, 0.25]], "starting_structure": "a calculated one from the Materials Project"}, "defect_in_r²SCAN": {"supercell_vectors_Å": [[-8.32, 0.0, 8.32], [0.0, 8.32, 8.32], [-8.32, 8.32, 0.0]], "the_16_nearest_atoms_from_the_guest_by_charge_Å": {"+1": [["Si", 1.38, -1.43, 1.38], ["Si", -1.38, -1.43, -1.38], ["Si", -1.41, 1.47, 1.41], ["Si", 1.42, 1.48, -1.42], ["Ge", -2.77, 0.02, 0.03], ["Ge", 2.77, 0.02, -0.03], ["Ge", -0.03, 0.02, 2.77], ["Ge", 0.03, 0.03, -2.78], ["Ge", 0.0, 2.85, -0.01], ["Ge", 0.0, -2.86, 0.0], ["Si", -4.14, 1.39, -1.4], ["Si", 4.14, 1.39, 1.39], ["Si", -4.14, -1.39, 1.41], ["Si", 1.4, 1.39, 4.15], ["Si", 4.14, -1.39, -1.41], ["Si", -1.4, -1.39, 4.14]], "0": [["Si", 1.41, -1.38, 1.39], ["Si", -1.4, -1.39, -1.43], ["Si", -1.4, 1.46, 1.4], ["Si", 1.42, 1.46, -1.43], ["Ge", -2.79, 0.02, -0.01], ["Ge", 0.0, 0.02, 2.79], ["Ge", 0.01, -2.79, -0.02], ["Ge", 2.8, 0.02, -0.02], ["Ge", 0.02, 0.02, -2.82], ["Ge", 0.01, 2.84, -0.02], ["Si", -1.39, -4.14, 1.38], ["Si", -4.15, -1.37, 1.38], ["Si", -1.39, -1.37, 4.15], ["Si", 1.4, -4.14, -1.41], ["Si", 1.4, 1.42, 4.14], ["Si", -4.15, 1.42, -1.41]]}}}, "notes": {"on all the methods": ["Charges from +4 to −2 were calculated, in a supercell of 54 atoms whose images lie 11.8 Å apart. There, at one mean-value k-point, away from Γ, VASP relaxed 96 defect structures with PBEsol, and then, with r²SCAN, the best at each charge that the defect held. A relaxation stops, often at its first step in the second functional, once it is predicted to gain under 4 meV more in the first or 8 meV in the second (16 after its first step), and that gain is counted. One that runs out of steps may have up to 50 meV left. The size correction (after Kumagai and Oba) uses a static permittivity of 13.0. Of the structures in PBEsol, 60 began from random places, at charges of +2, +1, 0, −1 and −2. Where PBEsol left other forms near the best there, the lowest few were relaxed in r²SCAN too. Last, six in PBEsol began from the best structure of a nearby charge. That stage found no clearly lower state that is counted.", "Only its likeliest places and some random ones were calculated, so a lower one may have been missed.", "A guest that takes a host atom's site, and leaves that atom between the others, can count as this defect too, but the search often misses such forms. The values aren't compared with those of the two as separate defects, which may cost less.", "Only the nearest neighbours are listed, so longer bonds may be left out.", "Every value leaves out spin–orbit coupling, which in r²SCAN narrows the host's gap by 0.06 eV (7%).", "The host was relaxed with its symmetry kept. On a coarser k-mesh that both codes took, VASP's gap with the supercell's PAW files differs from our DFT code's in HSE06 by +0.009 eV (+0.9%), and in DD-RSH-CAM by +0.058 eV (+5.8%). The conduction-band bottom is set by our DFT code's gap, so depths below it from VASP's cells would change by as much against VASP's own.", "DD-RSH-CAM's share of exact exchange comes from the electronic permittivity in r²SCAN, and wasn't made self-consistent. Fitted to the screening in the random-phase approximation on r²SCAN's bands, its inverse range is 1.22 Å⁻¹.", "The search can still miss a lower structure. In 91 settled defects of a random sample, twelve further random starting structures at each charge that they held lowered the least energy at some Fermi level by over 0.1 eV in 11, in r²SCAN's first supercell. The median of those falls was 0.4 eV (17% of the gap), and the largest 1.9 eV. Counting unstable charges too, 27 of 424 states fell by over 0.1 eV. This record's values include no such further random structures.", "To scale any error here, 0.1 eV is 9.1% of this crystal's gap in HSE06. The tests and other runs of ours that the methods' notes cite mostly used earlier builds of the programs."], "on r²SCAN": ["Aligned by the mean electrostatic potential, HSE06's valence-band top lies 0.21 eV below r²SCAN's, and its conduction-band bottom 0.11 eV above r²SCAN's, whose gap is 0.78 eV with the supercell's settings. Unless it is said below, a deep level stays put while those edges move, so its depth changes by that edge's shift.", "With r²SCAN, VASP also relaxed the states that are stable or nearly so in a larger supercell, of 128 atoms whose images lie 15.7 Å apart, and corrected them likewise. That changed their energies by +0.03 eV at +2, +0.11 eV at +1, +0.02 eV at 0 and +0.05 eV at −1. In that cell they and the perfect crystal were last relaxed with four k-points in place of one, which by itself changed their energies by up to 0.06 eV. The results include those changes, while the structures and the relaxation that follows a capture are the first cell's. Any other charge takes the change of the nearest one that was repeated. Counting from the valence-band top, the first cell alone gave (+1/0) at 0.24 eV; (0/−1) at 1.07 eV.", "No negative state was found to be stable in the gap (though −1 misses by under 0.01 eV).", "At a charge of +1, with one unpaired electron and 73% of the atoms' spin on one Ru, it has 4 Si at 2.42 to 2.49 Å and 6 Ge at 2.77 to 2.86 Å. At a charge of 0, with two unpaired electrons and 76% of the atoms' spin on one Ru, it has 4 Si at 2.42 to 2.49 Å and 6 Ge at 2.79 to 2.84 Å.", "These energies put the crystal 14 meV per atom above its competing phases of other formulas, which is within the functional's error, so it is taken as level with them, which narrows the chemical potentials' range or fixes them. From its element at 0 K, whatever else that would form, it costs 1.70 eV less.", "At a charge of +1 the defect can capture an electron from the conduction-band bottom, which frees 0.94 eV. The atoms then move, by 1.4 amu^½ Å in mass-weighted distance, and give 0.06 eV to phonons, so the emission peaks at 0.87 eV. They relax too little within the cell for the phonons' energy to be told from noise, but by a classical estimate the band is 0.14 eV wide at half its height at 300 K. As it came, that energy is 35 meV, for a Huang–Rhys factor of 1.8, which is only for information. The two states' parabolas cross 3.0 eV up, which is the classical barrier to capture without light. Any error in HSE06's gap passes into these energies. This isn't the light of a transition within Ru's own d or f shells, which wasn't calculated. With so little relaxation the barrier can't be told from noise either. In our tests of an earlier version of this method in GaN, emission peaks were 0.15 to 0.9 eV too low, or 4 to 26% of its gap.", "Where Ru has a partly filled d or f shell, its levels are less sure, since r²SCAN misplaces such a shell.", "These numbers aren't settled, and are only for information. With the Fermi level at the valence-band top, the formation energy came out at 5.84 eV at a charge of +4.", "With the Fermi level at the valence-band top, the formation energy is 4.58 eV at a charge of +3. By these runs that charge is never stable, and in a larger cell the defect may not keep it.", "At a charge of +2, where it isn't stable, the last carriers may be the band's own, which only so small a cell holds near the defect. The level (+1/0) lies inside r²SCAN's own valence band, and would leave the gap if it moved with that edge to HSE06's.", "The chemical potentials rest on energies at 0 K in r²SCAN, by our DFT code, of the elements, the host and any competing phases, each relaxed within its symmetry and searched for lower magnetic states in small cells. Those phases were picked from lists of known and predicted crystals by earlier calculations and learned potentials' estimates, so one may have been missed. Unmeasured cells that seem to be only the host with a little of the guest weren't counted.", "The potentials depend on a compound of which our lists have no measured structure. If it isn't really so stable, the defect would usually cost less."], "on HSE06": ["Our DFT code then relaxed the perfect cell and ten of the defect's structures in HSE06, on the same lattice. The perfect cell's atoms hardly moved. The valence-band top is the perfect cell's highest level, moved by HSE06's step from its k-point to the true top, and the gap of 1.1 eV is HSE06's by our DFT code.", "At each structure's end our DFT code searched for a lower electronic state, with the net spin free. The atoms were held in that search, so it can miss a state that is lower only once they have moved. For the states that count it found none more than 0.03 eV lower.", "With r²SCAN, VASP also relaxed the states that are stable or nearly so in a larger supercell, of 128 atoms whose images lie 15.7 Å apart, and corrected them likewise. That changed their energies by +0.03 eV at +2, +0.11 eV at +1, +0.02 eV at 0 and +0.05 eV at −1. In that cell they and the perfect crystal were last relaxed with four k-points in place of one, which by itself changed their energies by up to 0.06 eV. HSE06 wasn't run in that cell, and its energies at those charges are given the same changes. Any other charge takes the change of the nearest one that was repeated.", "As the Fermi level rises through the gap, the defect's charge goes from +1 to 0. (+1/0) lies 0.01 eV above the valence-band top and 1.08 eV below the conduction-band bottom. No negative state was found to be stable in the gap (though the crossing (0/−1) lies only 0.07 eV inside the conduction band).", "Counting from the valence-band top, the study from r²SCAN's energies, in the same gap, has (+1/0) at 0.16 eV.", "At a charge of +1, with one unpaired electron and 70% of the atoms' spin on one Ru, it has 4 Si at 2.42 to 2.50 Å and 6 Ge at 2.77 to 2.88 Å. At a charge of 0, with two unpaired electrons and 63% of the atoms' spin on one Ru, it has 4 Si at 2.42 to 2.49 Å and 6 Ge at 2.79 to 2.84 Å.", "The defect's own relaxation in HSE06 gained 0.00 eV at +4, 0.01 eV at +3, 0.02 eV at +2, 0.01 eV at +1, 0.00 eV at 0, 0.01 eV at −1 and 0.02 eV at −2.", "Where Ru has a partly filled d or f shell, its levels are less sure, since its starting structures and spins come from semilocal functionals, and a hybrid too can misplace such a shell.", "The level (+1/0) lies so near the valence-band top that the charge +1 may not be stable."], "on DD-RSH-CAM": ["Our DFT code then relaxed the perfect cell and ten of the defect's structures in DD-RSH-CAM, on the same lattice. The perfect cell's atoms hardly moved. The valence-band top is the perfect cell's highest level, moved by DD-RSH-CAM's step from its k-point to the true top, and the gap of 1.0 eV is DD-RSH-CAM's by our DFT code. DD-RSH-CAM's share of exact exchange falls from 100% at short range to 8% at long range, which is the inverse of the crystal's electronic permittivity, and is half way between at 0.4 Å.", "At each structure's end our DFT code searched for a lower electronic state, with the net spin free. The atoms were held in that search, so it can miss a state that is lower only once they have moved. At a charge of +2 it found a state 0.13 eV lower, with a net moment of 2.0 μB, which isn't counted, since a carrier is in a band or a wide orbital there, which gains too much by exchange with itself in so small a cell.", "With r²SCAN, VASP also relaxed the states that are stable or nearly so in a larger supercell, of 128 atoms whose images lie 15.7 Å apart, and corrected them likewise. That changed their energies by +0.03 eV at +2, +0.11 eV at +1, +0.02 eV at 0 and +0.05 eV at −1. In that cell they and the perfect crystal were last relaxed with four k-points in place of one, which by itself changed their energies by up to 0.06 eV. DD-RSH-CAM wasn't run in that cell, and its energies at those charges are given the same changes. Any other charge takes the change of the nearest one that was repeated.", "The defect is neutral at every Fermi level, with no level found in the gap. No positive state was found to be stable in the gap (though the crossing (+1/0) lies only 0.05 eV inside the valence band). No negative state was found to be stable in the gap (though the crossing (0/−1) lies only 0.20 eV inside the conduction band).", "Counting from the valence-band top, the study from r²SCAN's energies, in HSE06's gap of 1.1 eV, has (+1/0) at 0.16 eV. That puts (+1/0) 0.94 eV below HSE06's conduction-band bottom.", "At a charge of 0, with two unpaired electrons and 68% of the atoms' spin on one Ru, it has 4 Si at 2.42 to 2.49 Å and 6 Ge at 2.79 to 2.84 Å.", "In DD-RSH-CAM some of the charge is in a band at a charge of +3, so that state is left out.", "The defect's own relaxation in DD-RSH-CAM gained 0.00 eV at +4, 0.01 eV at +2, 0.01 eV at +1, 0.00 eV at 0, 0.01 eV at −1 and 0.02 eV at −2.", "Where Ru has a partly filled d or f shell, its levels are less sure, since its starting structures and spins come from semilocal functionals, and a hybrid too can misplace such a shell."]}, "run_times": ["HSE06 single point, with a search for lower states, in our DFT code (54 atoms): 10 s on one H200.", "HSE06 relaxation, with a search for lower states, in our DFT code, 11 runs (54 to 55 atoms): 14 to 31 s each on one H200.", "HSE06 band edges of the host in our DFT code (2 atoms): 5 s on 16 vCPUs (AMD EPYC).", "DD-RSH-CAM single point, with a search for lower states, in our DFT code (54 atoms): 24 s on one H200.", "DD-RSH-CAM relaxation, with a search for lower states, in our DFT code, 11 runs (54 to 55 atoms): 18 to 53 s each on one H200.", "DD-RSH-CAM band edges of the host in our DFT code (2 atoms): 8 s on 16 vCPUs (AMD EPYC).", "HSE06 single point of a reference in our DFT code (2 atoms): 35 s on 8 vCPUs (AMD EPYC).", "r²SCAN single point, with a search for lower states, in our DFT code, 3 runs (54 to 55 atoms): 36 to 80 s each on 8 vCPUs (AMD EPYC).", "r²SCAN single point of a reference in our DFT code (2 atoms): 6 s on 8 vCPUs (AMD EPYC)."]}